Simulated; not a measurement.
{"formula": "BaSnH2Cl8", "space_group": "P-1", "property": "refractive index and optical absorption", "method": {"name": "r²SCAN+rVV10 by independent particles, moved to HSE06's gap, without excitons, local fields, phonons or spin–orbit coupling", "program": "dft", "known_error": "In our tests on 54 crystals with direct gaps over 1.2 eV, it missed the refractive index measured below the gap by 3% on average, while Abbe numbers were about a quarter too high, and absorption near the edge was often only half the measured."}, "notes": ["Local fields would lower the index and the absorption most for light polarised perpendicular to its chains.", "The onsets share the error of HSE06's gap. In our tests on 31 oxides and halides of Zn, Cd, Ga, In, Ge, Sn or Sb, HSE06's gap was nearly always narrower than the measured one, by 0.55 eV on average.", "The remaining notes are on the crystal's structure and ground state.", "The gap of a halide in r²SCAN+rVV10 is typically 25 to 35% too narrow, by our tests."], "values": {"refractive_index_at_long_wavelengths": 1.75, "electronic_permittivity": 3.06, "refractive_index_at_589_nm": 1.78, "refractive_index_at_589_nm_by_polarisation": {"at 35° from a": 1.74, "at 39° from b": 1.76, "at 15° from c": 1.85}, "birefringence_at_long_wavelengths": 0.107, "birefringence_at_589_nm": 0.112, "abbe_number": 32, "onset_of_direct_absorption_at_1_per_μm_eV": 4.14, "onset_above_band_gap_eV": 0.17, "onset_of_direct_absorption_at_10_per_μm_eV": 4.76, "direct_absorption_at_589_nm_per_μm": 0, "efficiency_of_an_ideal_solar_cell_0.5_μm_thick_by_direct_absorption_percent": 0.0}, "structure": {"cell": {"a": 6.083, "b": 6.598, "c": 8.601, "alpha": 82.53, "beta": 66.31, "gamma": 77.48}, "sites": [["Ba", "1a", 0, 0, 0], ["Sn", "1b", 0, 0, 0.5], ["H", "2i", 0.2817, 0.588, 0.7296], ["Cl", "2i", 0.2268, 0.1398, 0.6267], ["Cl", "2i", 0.224, 0.6531, 0.5142], ["Cl", "2i", 0.304, 0.0602, 0.2063], ["Cl", "2i", 0.3036, 0.5434, 0.8797]], "relaxed_in": "r²SCAN+rVV10", "starting_structure": "a calculated one from the Alexandria database"}, "ground_state": {"method": "r²SCAN+rVV10", "program": "dft", "energy_above_hull_meV_per_atom": 53, "magnetic_order": "none"}, "notes_on_the_results": {"notes": ["Every transition is moved up by 0.84 eV, which makes the least direct gap 4.09 eV, as in HSE06. The band gap in HSE06 is 3.97 eV, and without phonons nothing is absorbed between the two.", "The transition across r²SCAN+rVV10's least direct gap, at Γ, is weak: its Kane energy 2|p|²/m is 0.63 eV, as a mean over polarisations. The first transition at that point whose mean Kane energy is 1 eV or more lies 2.81 eV higher.", "Some polarisation reaches 1 per μm at 4.10 eV, and at 4.47 eV all of them do, a spread of 0.38 eV. The first polarisation lies at 23° from a and the last at 4° from c, 87° apart.", "Up to 11 eV, the mean ε₂, smoothed by 0.1 eV, has peaks of 1.1 at 5.0 eV, 3.5 at 7.6 eV and 4.3 at 9.9 eV."]}, "run_times": {"this_property": ["HSE06 single point with band energies (12 atoms, 18 k-points, bands at 6 k-points): 20 s on 16 vCPUs (Intel Xeon).", "r²SCAN+rVV10 single point with independent-particle optics (12 atoms, 60 k-points, 103 bands, k·p interpolation between the k-points): 22 s on 16 vCPUs (Intel Xeon).", "r²SCAN+rVV10 single point with independent-particle optics (12 atoms, 60 k-points, 1 k-point for the optics, 30 empty bands): 13 s on 16 vCPUs (Intel Xeon).", "Together these used 15 vCPU-minutes."]}}